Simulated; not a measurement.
{"formula": "Nb12Ga3Sn", "space_group": "Pmmm", "property": "Bader charges", "method": {"name": "r²SCAN, with Bader's analysis of the density", "program": "our DFT code", "known_error": "In our tests on over 100 crystals, our DFT code's and VASP's mean charges of an element differed by 0.01 e in the median, and by about 0.3 e at most, in perchlorates, where our DFT code's match a calculation with all the electrons."}, "notes": ["Sites are numbered by element in the order of the structure's list, and are given only where an element's atoms differ by 0.05 e or more.", "A Bader charge is not an oxidation state: in a salt it's usually smaller, and in an alloy it also counts how the atoms share the space.", "Our own script averages the atoms' charges, and gives any maximum of the density on a bond between two like atoms of a non-metal or metalloid to those atoms.", "Electrons between the atoms, as in an electride, count as an atom's unless the density has a maximum there.", "The values leave out spin–orbit coupling."], "structure": {"cell": {"a": 5.193, "b": 5.208, "c": 10.395}, "sites": [["Nb", "2i", 0.2591, 0, 0], ["Nb", "2j", 0.2397, 0, 0.5], ["Nb", "2r", 0, 0.5, 0.1219], ["Nb", "2r", 0, 0.5, 0.3687], ["Nb", "4v", 0.5, 0.2478, 0.2424], ["Ga", "1f", 0.5, 0.5, 0], ["Ga", "2q", 0, 0, 0.2511], ["Sn", "1h", 0.5, 0.5, 0.5]], "relaxed_in": "r²SCAN", "starting_structure": "a calculated one from the Alexandria database"}, "values": {"mean_charges_e": {"Nb": 0.3, "Ga": -0.87, "Sn": -1.02}, "charges_of_unlike_sites_e": {"Nb1": 0.28, "Nb2": 0.3, "Nb3": 0.25, "Nb4": 0.35, "Nb5": 0.32}, "mean_basin_volumes_Å3": {"Nb": 17.2, "Ga": 17.7, "Sn": 22.1}}, "ground_state": {"method": "r²SCAN", "program": "our DFT code", "energy_above_hull_meV_per_atom": 40, "magnetic_order": "none"}, "run_times": {"this_property": ["Our DFT code, r²SCAN single point with Bader charges (16 atoms, 320 k-points): 25 s on 16 vCPUs (Intel Xeon)."]}}